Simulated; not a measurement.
{"formula": "C10H9ClN2O6", "space_group": "P-1", "property": "band gap", "method": {"name": "HSE06, without phonons or spin–orbit coupling, but for the values that name the coupling", "program": "dft", "known_error": ""}, "notes": ["Coordinates of k are in the reciprocal axes of the conventional cell."], "structure": {"cell": {"a": 4.543, "b": 10.67, "c": 12.772, "alpha": 68.53, "beta": 87.44, "gamma": 90.54}, "sites": [["C", "2i", 0.0464, 0.1692, 0.1374], ["C", "2i", 0.0419, 0.0256, 0.6979], ["C", "2i", 0.1054, 0.0338, 0.1971], ["C", "2i", 0.155, 0.761, 0.8217], ["C", "2i", 0.1571, 0.5657, 0.1973], ["C", "2i", 0.2254, 0.4474, 0.3012], ["C", "2i", 0.2468, 0.9601, 0.6553], ["C", "2i", 0.3074, 0.8269, 0.7188], ["C", "2i", 0.3562, 0.4869, 0.3915], ["C", "2i", 0.4616, 0.2404, 0.3267], ["H", "2i", -0.0172, 0.6233, 0.2184], ["H", "2i", 0.0326, 0.3805, 0.3353], ["H", "2i", 0.0837, 0.5321, 0.1315], ["H", "2i", 0.1948, 0.6565, 0.871], ["H", "2i", 0.1957, 0.5429, 0.4218], ["H", "2i", 0.352, 0.6316, 0.1648], ["H", "2i", 0.3572, 0.0124, 0.5736], ["H", "2i", 0.4156, 0.3986, 0.4624], ["H", "2i", 0.4487, 0.4479, 0.6428], ["O", "2i", 0.139, 0.2522, 0.6428], ["O", "2i", 0.2368, 0.1893, 0.9612], ["O", "2i", 0.2191, 0.8132, 0.4342], ["O", "2i", 0.2825, 0.3601, 0.0139], ["O", "2i", 0.3068, 0.1804, 0.4105], ["O", "2i", 0.4449, 0.3699, 0.2636], ["N", "2i", 0.0188, 0.8332, 0.3704], ["N", "2i", 0.2013, 0.2448, 0.029], ["Cl", "2i", 0.3503, 0.9431, 0.1507]], "relaxed_in": "r²SCAN+rVV10", "starting_structure": "a measured one from the Crystallography Open Database"}, "values": {"band_gap_eV": 3.9, "gap_type": "indirect", "valence_top_at": "zone-boundary point k = (0.5, 0.5, 0.5)", "conduction_bottom_at": "Γ", "least_direct_gap_eV": 3.94, "least_direct_gap_at": "zone-boundary point k = (0.5, 0.5, 0.5)", "band_gap_with_spin_orbit_eV": 3.9}, "ground_state": {"method": "r²SCAN+rVV10", "program": "dft", "energy_above_hull_meV_per_atom": 486, "band_gap_eV": 2.97, "magnetic_order": "none"}, "notes_on_the_results": {"notes": ["Spin–orbit coupling doesn't change the gap in r²SCAN on this structure, and so is taken not to change HSE06's."]}, "run_times": {"this_property": ["HSE06 single point with band energies (56 atoms, 20 k-points, bands at 7 k-points): 55 s on 32 vCPUs (Intel Xeon).", "r²SCAN single point, 2 runs (56 atoms): 13 s (20 k-points) and 35 s (72 k-points) on 16 vCPUs (Intel Xeon).", "r²SCAN single point with band energies, 2 runs (56 atoms, 20 k-points): 40 s (bands at 79 k-points) and 44 s (bands at 60 k-points) on 16 vCPUs (Intel Xeon).", "r²SCAN+SOC single point with band energies (56 atoms, 20 k-points, with a search for the band edges over many further k-points): 32 s on 16 vCPUs (Intel Xeon).", "Together these used 73 vCPU-minutes.", "Of these, the runs added for a study of the band edges with spin–orbit coupling (methods run: r²SCAN, r²SCAN+SOC) used 44 vCPU-minutes.", "A calculation may also rest on runs that weren't added for it."]}}